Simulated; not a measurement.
{"formula": "CaPd5Si", "space_group": "P4/mmm", "property": "electric field gradients and quadrupole couplings", "method": {"name": "r²SCAN", "program": "our DFT code", "known_error": "In our tests on 74 crystals, 83 quadrupole couplings of various elements lay typically 10% from the measured ones, and within 25% four times in five, though small ones can be far off."}, "notes": ["The gradients are for atoms at rest. Vzz is the tensor's principal value of largest size. A coupling is the size of eQVzz/h, for the isotope's tabulated quadrupole moment Q (Stone, IAEA, INDC(NDS)-0833, 2021). A site's number counts its element's sites in the structure's order."], "caution": "Some of these results are doubtful; see the notes after them.", "structure": {"cell": {"a": 4.001, "c": 7.124}, "sites": [["Ca", "1a", 0, 0, 0], ["Pd", "1c", 0.5, 0.5, 0], ["Pd", "4i", 0, 0.5, 0.304], ["Si", "1d", 0.5, 0.5, 0.5]], "relaxed_in": "r²SCAN", "starting_structure": "a calculated one from the Alexandria database"}, "values": {"sites": {"Ca": {"Vzz_1e21_V_per_m2": -0.61, "asymmetry": 0.0, "Vzz_axis": "along c", "isotope": "43Ca", "quadrupole_coupling_size_MHz": 0.604, "highest_NQR_line_MHz": 0.129}, "Pd1": {"Vzz_1e21_V_per_m2": -12.1, "asymmetry": 0.0, "isotope": "105Pd", "quadrupole_coupling_size_MHz": 193, "highest_NQR_line_MHz": 58.0}, "Pd2": {"Vzz_1e21_V_per_m2": -3.0, "asymmetry": 0.65, "isotope": "105Pd", "quadrupole_coupling_size_MHz": 47.9, "highest_NQR_line_MHz": 13.4}, "Si": {"Vzz_1e21_V_per_m2": -0.2, "asymmetry": 0.0}}}, "ground_state": {"method": "r²SCAN", "program": "our DFT code", "energy_above_hull_meV_per_atom": 47, "magnetic_order": "none"}, "notes_on_the_results": {"notes": ["The gradient at Pd1 and Pd2 is what is left of large parts that cancel. In our repeats of gradients over 0.3 × 10²¹ V/m² that passed our other checks, our DFT code's and VASP's sizes differed by over a quarter at 3 of 36 sites of Pd and 12 of 55 of Pt.", "At Pd1, Pd2 and Si, a coarser mesh of k-points may change the gradient by up to a quarter, or by 0.04 × 10²¹ V/m² where it is small."]}, "run_times": {"this_property": ["Our DFT code, r²SCAN single point with electric field gradients (7 atoms, 3,200 k-points): 10 s on 16 vCPUs (AMD EPYC).", "Our DFT code, r²SCAN single point with electric field gradients (7 atoms, 1,536 k-points): 18 s on 4 vCPUs (AMD EPYC).", "Together these used 3.9 vCPU-minutes."]}}